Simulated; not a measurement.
{"subject": "A step of wet etching: the Si–Si bond of SiF₃–SiH₂PH₂, attacked in water by peracetic acid, as an oxidant, with 3 further water molecules", "context": "The cluster is a free molecule that stands for one site of phosphorus-doped silicon, with no lattice to hold it. The etchant is met in mixtures of HF, H₂O₂ and acetic acid. Clusters and etchants are crossed systematically, so this needn't be a workable etch, and one step's rate isn't a film's etch rate.", "cluster_smiles": "F[Si:1](F)(F)[SiH2:2]P", "etchant_smiles": "[OH:3][O:4]C(C)=O", "numbered_atoms": "1 is the centre, 2 leaves it, and 3 or an atom like it attacks, and parts from 4. Protons on N, O, S and halogens are free to move, so the names are of the starting forms.", "total_charge": 0, "method": {"search": "A learned potential (OrbMol-v2), with a correction for the solvent that we fitted to DFT, searched at random for the complexes, intermediates and saddles, with protons passing directly or by way of the other molecules. It kept only paths on which the named etchant breaks the named bond, though a water may bind the centre too, and which leave the cluster's other bonds whole. So an attack by another of the molecules, on another bond or on a capping group may be faster. Most of that search ran on a quicker network that we taught to copy the potential, which then refined the lowest. All structures are closed shells, so no path by way of radicals, or of the solid's own electrons and holes, was searched.", "structures_and_vibrations": "B3LYP-D4 in PySCF, in a C-PCM continuum of water with SMD's radii (but at least 2 Å for metals), then converged the lowest candidates, followed each saddle downhill to both its ends by relaxations in short steps, and gave the vibrations, by differences of its forces. Its basis is def2-SVP on H to F, and def2-TZVP on heavier atoms without the main groups' f functions, with diffuse functions on N, chalcogens and halogens. Every structure, vibration and energy here is from DFT or beyond. ", "energies": "Final energies are single points by PySCF, in the def2-TZVPD basis with density fitting, in SMD's continuum of water at 25 °C, with SMD18's radii for Br and I and at least 2 Å for each metal. Elements past Kr have def2's scalar-relativistic core potentials, and there is no other relativity, no spin–orbit coupling and no counterpoise correction. The second continuum is C-PCM, with 1.2 times the van der Waals radii (1.32 Å for H, and at least 2.4 Å for metals) and no surface tensions. The values in a vacuum are on the same structures. There most ions with two or more negative charges don't bind their last electrons, which only the basis holds in. CCSD(T) is a composite estimate of its basis limit in a vacuum, with ωB97M-V's solvation energy added: Hartree–Fock in quadruple zeta, MP2's correlation extrapolated from triple and quadruple zeta (both by PySCF), and Psi4's DLPNO-CCSD(T) less its local MP2 in triple zeta, with its normal cut-offs, but for a tight one on pairs and looser ones on triples. The bases are jun-cc-pV(n+d)Z for H, B to F and Al to Cl, cc-pwCVnZ for the d block, and aug-cc-pwCVnZ less its highest diffuse shell for the heavier p block, with core potentials from Cu on. The d block's outer cores and the heavier p block's d shells are correlated, and other cores are frozen. On 14 small reactions of ours, the local approximation was 0.014 eV (0.6% of their mean size) from canonical CCSD(T) on average, and at most 0.04 eV (3%), and bound every complex a little too weakly.", "charges_and_bond_orders": "Charges, Wiberg's bond orders (both in intrinsic atomic orbitals) and frontier levels are ωB97M-V's in SMD. Atoms are numbered by their lines in that point's own structure, and angles are in degrees.", "free_energies": "A free energy adds to each method's energy the zero-point and thermal terms of a rigid rotor and harmonic oscillator, with Grimme's free-rotor entropy for soft modes, at 1 mol/L. Each state is the lowest arrangement that was found for it, with no symmetry number or entropy of conformers, so values are for one bond. Changes of conformer and of hydrogen bonds, the moves of protons away from an intermediate's centre or within the reactants' and products' complexes, and a metal's uptake of water are all taken to be fast.", "barriers_and_rates": "The barrier is the largest rise in free energy along the path, from the separate reactants, their complex, or any intermediate that is reached before that rise's top. B3LYP-D4, with estimated thermal terms, judges which minima off the path are so reached. But where such a minimum seemed deep enough to raise the barrier, and its way in lay within about 30 kJ/mol of that top, ωB97M-V at 25 °C settles it for all methods. Every method's barrier is along the path that is lowest by ωB97M-V, which needn't be its own lowest. Rates are Eyring's, with no tunnelling or recrossing. The continuum is that of pure water at 25 °C at every temperature, which is a rough stand-in for a hot or concentrated bath, and its own entropy is counted in the energy. Bringing molecules together costs a gas's entropy here, so a barrier from the separate reactants probably grows too fast with temperature, by roughly 15 kJ/mol in 100 K, and these rates give no reliable activation energy."}, "known_errors": "These calculations missed their check against measurements, in every method. On 31 measured rates of molecules in water, ωB97M-V's barriers are 13 kJ/mol (17%) off on average, which is over a hundredfold in rate. It orders 49 of 53 clearly different pairs of molecules' rates rightly, but its differences are about as far off as the measured ones are large. Against 19 etch rates of Si, Ge and their compounds, each taken as one site's barrier, it's 27 kJ/mol (30%) off, and orders only 16 of 21 clear pairs rightly, so it doesn't predict selectivities. Its 22 activation energies are 30 kJ/mol (51%) too low on average. No molecule tested an oxidation, fluoride's attack on Si, or any bond of Si or Ge but Si–O, and nothing tested HfO₂, ZrO₂, a low-k film or any III–V compound but AlN. For Si–Si and Si–H bonds, ωB97M-V's barriers are 4 kJ/mol (5%) off on average against five etch rates of silicon, in baths with no oxidant. In our oxidations by peroxides, ωB97M-V is on average 14 kJ/mol (about 12% of the barrier) above CCSD(T) at 100 highest saddles whose O–O is over 1.7 Å, by up to 49, but on average level with it at 292 shorter ones. So a barrier with a long O–O is probably too high, and its choice between two mechanisms with unlike O–O lengths is unreliable. The products' complex is the lowest oxidised form that was found, which may lie further steps beyond the last saddle. In our own tests, three new searches in place of the one, with an earlier and less thorough way of following them up, moved 102 barriers by 4 kJ/mol (6%) on average, 13 of them by over 10, and by at most 26. Converging and vibrating the structures again in a triple-zeta basis on every atom moved 21 smaller cases' barriers by 1.2 kJ/mol (1.4%) on average, and by at most 4. The forces leave out the grid's response. Adding it, on a finer grid, moved 34 structures' free energies by 0.3 kJ/mol on average (0.4% of a typical barrier), and by at most 3.", "separate_reactants": {"about": "The zero of every level is the cluster alone at 1 mol/L, and the etchant together with its waters at 1 mol/L, each in the continuum.", "cluster": {"centre": "Si2", "centre's_charge": 1.68, "centre's_neighbours": [{"atoms": "Si2–Si5", "group": "SiH₂(P), which leaves", "length_ang": 2.33, "bond_order": 0.91, "charge": 0.33}, {"atoms": "Si2–F1", "group": "F", "length_ang": 1.605, "bond_order": 0.64, "charge": -0.58, "hydrogen_bonds_accepted": 0, "angle_from_the_leaving_atom": 113}, {"atoms": "Si2–F3", "group": "F", "length_ang": 1.604, "bond_order": 0.64, "charge": -0.58, "hydrogen_bonds_accepted": 0, "angle_from_the_leaving_atom": 113}, {"atoms": "Si2–F4", "group": "F", "length_ang": 1.605, "bond_order": 0.65, "charge": -0.57, "hydrogen_bonds_accepted": 0, "angle_from_the_leaving_atom": 116}], "highest_filled_eV": -9.61, "lowest_empty_eV": 0.805}, "etchant_with_its_waters": {"molecules": "C₂H₄O₃ + 3 H₂O", "highest_filled_eV": -11.032}}, "mechanism": "oxidation in several steps", "lowest_path_found": [{"point": "the reactants' complex", "molecules": "Si₂H₄PF₃ + C₂H₄O₃ + 3 H₂O", "free_energy_at_25_C_kJ_per_mol": {"ωB97M-V": 25.8, "PBE0-D3(BJ)": 30.1, "r²SCAN-D4": 24.8, "LC-ωPBE-D3(BJ)": 28.8, "ωB97M-V in C-PCM": 28.4}, "energy_without_thermal_terms_by_ωB97M-V_kJ_per_mol": -28.0, "centre": "Si2", "centre's_charge": 1.66, "centre's_neighbours": [{"atoms": "Si2–Si5", "group": "SiH₂(P), which leaves", "length_ang": 2.328, "bond_order": 0.91, "charge": 0.33}, {"atoms": "Si2–F1", "group": "F", "length_ang": 1.605, "bond_order": 0.64, "charge": -0.58, "hydrogen_bonds_accepted": 0, "angle_from_the_leaving_atom": 116}, {"atoms": "Si2–F3", "group": "F", "length_ang": 1.606, "bond_order": 0.64, "charge": -0.58, "hydrogen_bonds_accepted": 0, "angle_from_the_leaving_atom": 119}, {"atoms": "Si2–F4", "group": "F", "length_ang": 1.617, "bond_order": 0.62, "charge": -0.59, "hydrogen_bonds_accepted": 0, "angle_from_the_leaving_atom": 109}]}, {"point": "saddle 1", "what": "Between the two ends of its descents, Si2–O7 forms and H19 moves from O7 to O13.", "unstable_mode_per_cm": "186i", "that_mode_mostly_changes": ["O13–H19", "O7–H19", "Si2–O7"], "free_energy_at_25_C_kJ_per_mol": {"ωB97M-V": 31.3, "PBE0-D3(BJ)": 34.1, "r²SCAN-D4": 26.2, "LC-ωPBE-D3(BJ)": 29.4, "ωB97M-V in C-PCM": 41.9}, "energy_without_thermal_terms_by_ωB97M-V_kJ_per_mol": -15.1, "centre": "Si2", "centre's_charge": 1.63, "centre's_neighbours": [{"atoms": "Si2–Si5", "group": "SiH₂(P), which leaves", "length_ang": 2.337, "bond_order": 0.9, "charge": 0.31}, {"atoms": "Si2–F1", "group": "F", "length_ang": 1.62, "bond_order": 0.62, "charge": -0.58, "hydrogen_bonds_accepted": 0, "angle_from_the_leaving_atom": 126}, {"atoms": "Si2–F3", "group": "F", "length_ang": 1.618, "bond_order": 0.62, "charge": -0.59, "hydrogen_bonds_accepted": 0, "angle_from_the_leaving_atom": 119}, {"atoms": "Si2–F4", "group": "F", "length_ang": 1.65, "bond_order": 0.57, "charge": -0.61, "hydrogen_bonds_accepted": 0, "angle_from_the_leaving_atom": 98}, {"atoms": "Si2–O7", "group": "OH(O)", "length_ang": 2.194, "bond_order": 0.24, "charge": -0.41, "hydrogen_bonds_accepted": 0, "angle_from_the_leaving_atom": 88}], "other_changing_bonds": [{"atoms": "O7–H19", "length_ang": 1.131, "bond_order": 0.5}, {"atoms": "O13–H19", "length_ang": 1.304, "bond_order": 0.34}]}, {"point": "intermediate 1", "what": "an adduct", "molecules": "Si₂C₂H₇PO₃F₃⁻ + H₃O⁺ + 2 H₂O", "free_energy_at_25_C_kJ_per_mol": {"ωB97M-V": 25.6, "PBE0-D3(BJ)": 20.4, "r²SCAN-D4": 9.7, "LC-ωPBE-D3(BJ)": 24.1, "ωB97M-V in C-PCM": 38.2}, "energy_without_thermal_terms_by_ωB97M-V_kJ_per_mol": -36.3, "centre": "Si2", "centre's_charge": 1.66, "centre's_neighbours": [{"atoms": "Si2–Si5", "group": "SiH₂(P), which leaves", "length_ang": 2.362, "bond_order": 0.85, "charge": 0.28}, {"atoms": "Si2–F1", "group": "F", "length_ang": 1.64, "bond_order": 0.59, "charge": -0.6, "hydrogen_bonds_accepted": 0, "angle_from_the_leaving_atom": 125}, {"atoms": "Si2–F3", "group": "F", "length_ang": 1.637, "bond_order": 0.6, "charge": -0.6, "hydrogen_bonds_accepted": 0, "angle_from_the_leaving_atom": 126}, {"atoms": "Si2–F4", "group": "F", "length_ang": 1.695, "bond_order": 0.51, "charge": -0.64, "hydrogen_bonds_accepted": 0, "angle_from_the_leaving_atom": 89}, {"atoms": "Si2–O7", "group": "O(O)", "length_ang": 1.809, "bond_order": 0.5, "charge": -0.52, "hydrogen_bonds_accepted": 1, "angle_from_the_leaving_atom": 85}]}, {"point": "saddle 2", "what": "Between the two ends of its descents, Si2–O8 forms, Si5–O7 forms, Si2–Si5 breaks and O7–O8 breaks.", "unstable_mode_per_cm": "468i", "that_mode_mostly_changes": ["O7–O8", "Si5–O7"], "free_energy_at_25_C_kJ_per_mol": {"ωB97M-V": 52.9, "PBE0-D3(BJ)": 33.4, "r²SCAN-D4": 0.3, "LC-ωPBE-D3(BJ)": 66.9, "ωB97M-V in C-PCM": 69.1}, "energy_without_thermal_terms_by_ωB97M-V_kJ_per_mol": -5.9, "centre": "Si2", "centre's_charge": 1.75, "centre's_neighbours": [{"atoms": "Si2–Si5", "group": "SiH₂(P), which leaves", "length_ang": 2.435, "bond_order": 0.66, "charge": 0.34}, {"atoms": "Si2–F1", "group": "F", "length_ang": 1.629, "bond_order": 0.61, "charge": -0.59, "hydrogen_bonds_accepted": 0, "angle_from_the_leaving_atom": 129}, {"atoms": "Si2–F3", "group": "F", "length_ang": 1.668, "bond_order": 0.53, "charge": -0.62, "hydrogen_bonds_accepted": 0, "angle_from_the_leaving_atom": 88}, {"atoms": "Si2–F4", "group": "F", "length_ang": 1.645, "bond_order": 0.57, "charge": -0.58, "hydrogen_bonds_accepted": 1, "angle_from_the_leaving_atom": 125}, {"atoms": "Si2–O7", "group": "O(O)", "length_ang": 1.698, "bond_order": 0.65, "charge": -0.58, "hydrogen_bonds_accepted": 0, "angle_from_the_leaving_atom": 73}, {"atoms": "Si2–O8", "group": "O(C)(O)", "length_ang": 2.807, "bond_order": 0.05, "charge": -0.33, "hydrogen_bonds_accepted": 0, "angle_from_the_leaving_atom": 106}], "other_changing_bonds": [{"atoms": "Si5–O7", "length_ang": 2.524, "bond_order": 0.19}, {"atoms": "O7–O8", "length_ang": 1.657, "bond_order": 0.69}]}, {"point": "the products' complex", "molecules": "Si₂H₅PO₂F₃⁻ + C₂H₄O₂ + H₃O⁺ + H₂O", "free_energy_at_25_C_kJ_per_mol": {"ωB97M-V": -517.1, "PBE0-D3(BJ)": -494.3, "r²SCAN-D4": -510.3, "LC-ωPBE-D3(BJ)": -511.6, "ωB97M-V in C-PCM": -504.6}, "energy_without_thermal_terms_by_ωB97M-V_kJ_per_mol": -590.7, "centre": "Si2", "centre's_charge": 2.0, "centre's_neighbours": [{"atoms": "Si2–Si5", "group": "SiH₂(O)(P), which leaves", "length_ang": 3.069, "bond_order": 0, "charge": 0.98}, {"atoms": "Si2–F1", "group": "F", "length_ang": 1.634, "bond_order": 0.61, "charge": -0.59, "hydrogen_bonds_accepted": 0}, {"atoms": "Si2–F3", "group": "F", "length_ang": 1.721, "bond_order": 0.49, "charge": -0.62, "hydrogen_bonds_accepted": 1}, {"atoms": "Si2–F4", "group": "F", "length_ang": 1.688, "bond_order": 0.52, "charge": -0.64, "hydrogen_bonds_accepted": 0}, {"atoms": "Si2–O7", "group": "O(Si)", "length_ang": 1.678, "bond_order": 0.64, "charge": -1.0, "hydrogen_bonds_accepted": 1}, {"atoms": "Si2–O13", "group": "OH", "length_ang": 1.677, "bond_order": 0.68, "charge": -0.86, "hydrogen_bonds_accepted": 1}]}], "barrier": {"at_25_C_kJ_per_mol": {"ωB97M-V": 52.9, "PBE0-D3(BJ)": 34.1, "r²SCAN-D4": 26.2, "LC-ωPBE-D3(BJ)": 66.9, "ωB97M-V in C-PCM": 69.1}, "range_over_the_methods_kJ_per_mol": 42.9, "that_range_as_percent_of_ωB97M-V's_barrier": 81, "by_ωB97M-V_it_runs": "from the separate reactants to saddle 2", "its_parts_by_ωB97M-V_kJ_per_mol": {"energy_in_a_vacuum": 33.9, "the_continuum": -39.8, "zero_point_energy": 1.8, "thermal_enthalpy": -1.4, "minus_T_times_entropy": 58.3}, "the_same_rise_by_the_structures'_B3LYP-D4_kJ_per_mol": 30.0}, "rates": [{"celsius": 25, "barrier_by_ωB97M-V_kJ_per_mol": 52.9, "log10_of_the_rate_per_second_with_1_mol_per_L_of_etchant": {"ωB97M-V": 3.5, "PBE0-D3(BJ)": 6.8, "r²SCAN-D4": 8.2, "LC-ωPBE-D3(BJ)": 1.1, "ωB97M-V in C-PCM": 0.7}, "log10_of_the_dilute_rate_constant_from_the_separate_reactants_by_ωB97M-V_L_per_mol_s": 3.5}, {"celsius": 80, "barrier_by_ωB97M-V_kJ_per_mol": 63.9, "log10_of_the_rate_per_second_with_1_mol_per_L_of_etchant": {"ωB97M-V": 3.4, "PBE0-D3(BJ)": 6.3, "r²SCAN-D4": 7.6, "LC-ωPBE-D3(BJ)": 1.3, "ωB97M-V in C-PCM": 1.0}}], "net_reaction": {"about": "That bond's reaction with the neutral reagent, between separate molecules in the continuum with no explicit water, each at 1 mol/L but for water, which is pure. The path's own products may differ from these, as by taking up water. Against eight measured equilibria, ωB97M-V's net reactions are 28 kJ/mol (109%) too favourable for the four in which HF replaces a borate's OH, and 6 (47%) off on average for the rest.", "smiles": "CC(=O)OO + F[Si](F)(F)[SiH2]P >> CC(=O)O + F[Si](F)(F)O[SiH2]P", "free_energy_at_25_C_kJ_per_mol": {"ωB97M-V": -539.7, "PBE0-D3(BJ)": -513.5, "r²SCAN-D4": -522.6, "LC-ωPBE-D3(BJ)": -530.4, "CCSD(T)": -549.9, "ωB97M-V in C-PCM": -540.2}, "energy_without_thermal_terms_by_ωB97M-V_kJ_per_mol": -548.6}, "other_saddles_or_held_points": {"about": "These are the structures' own B3LYP-D4 energies, with no thermal terms, above the reactants' complex. None is on the paths above.", "list": [{"between": ["the products' complex", "an adduct"], "is_a_saddle": true, "energy_kJ_per_mol": 8.1, "changing_bonds_ang": ["Si–Si 2.43", "Si–O 2.68", "O–O 1.63"]}, {"between": ["intermediate 1", "an adduct"], "is_a_saddle": true, "energy_kJ_per_mol": 21.3, "changing_bonds_ang": ["Si–O 2.62"]}]}, "starts_in_the_search": 6297, "series": ["SiF₃ bound to a substituted Si, in which what changes is the group that leaves", "SiF₃–SiH₂PH₂ with each etchant"], "structures_ang": {"the separate cluster": ["F 1.701 1.637 0.075", "Si 0.155 1.403 0.437", "F -0.658 2.142 -0.732", "F -0.099 2.301 1.743", "Si -0.391 -0.852 0.641", "P 0.024 -1.942 -1.301", "H 0.437 -1.407 1.738", "H -1.831 -0.932 0.984", "H 1.312 -1.366 -1.476", "H -0.649 -0.984 -2.107"], "the reactants' complex": ["F -1.335 -2.489 -1.147", "Si -0.451 -2.960 0.106", "F -1.371 -2.783 1.410", "F -0.431 -4.566 -0.084", "Si 1.744 -2.186 0.159", "P 2.368 -1.464 -1.896", "O -0.545 -0.241 0.351", "O -1.798 0.242 -0.132", "C -1.658 1.103 -1.163", "C -2.997 1.486 -1.713", "O -0.582 1.481 -1.581", "O 1.924 1.709 -0.313", "O 1.683 2.314 2.332", "O -0.455 0.725 2.730", "H 2.608 -3.334 0.533", "H 1.869 -1.119 1.175", "H 1.142 -0.813 -2.187", "H 2.012 -2.685 -2.533", "H -0.225 0.049 3.387", "H -3.003 2.567 -1.909", "H -3.815 1.211 -1.035", "H -3.129 0.960 -2.672", "H -0.532 0.119 1.311", "H 2.326 2.380 -0.885", "H 1.482 3.258 2.427", "H 1.792 2.168 1.357", "H 0.335 1.330 2.679", "H 1.042 1.537 -0.706"], "saddle 1": ["F -2.572 -0.176 1.794", "Si -2.071 -1.013 0.500", "F -1.557 -2.487 0.925", "F -3.572 -1.475 -0.004", "Si -1.305 -0.096 -1.508", "P -0.441 -1.719 -2.843", "O -0.166 -0.420 1.414", "O 0.902 -0.777 0.535", "C 1.697 -1.760 1.037", "C 2.733 -2.136 0.021", "O 1.546 -2.246 2.133", "O -2.142 2.861 0.392", "O 0.113 1.992 1.605", "O 2.172 2.374 -0.092", "H -2.477 0.474 -2.220", "H -0.294 0.966 -1.313", "H -1.582 -2.561 -2.753", "H 0.281 -2.383 -1.818", "H -0.031 0.698 1.520", "H 2.833 -1.378 -0.766", "H 2.419 -3.088 -0.438", "H 3.691 -2.296 0.533", "H -2.658 3.515 0.889", "H -1.961 3.288 -0.460", "H 0.871 2.211 0.998", "H -0.697 2.376 1.175", "H 2.382 3.291 -0.330", "H 1.886 1.964 -0.925"], "intermediate 1": ["F 1.551 2.118 0.887", "Si 1.039 1.998 -0.666", "F 2.339 1.843 -1.649", "F 1.034 3.685 -0.838", "Si -1.224 1.961 -1.343", "P -2.455 2.342 0.534", "O 0.868 0.205 -0.500", "O 2.085 -0.456 -0.052", "C 1.975 -1.015 1.162", "C 3.268 -1.656 1.570", "O 0.964 -0.995 1.839", "O -0.264 -1.872 -1.846", "O -1.740 -0.786 1.606", "O -2.323 -2.102 -0.418", "H -1.707 0.666 -1.883", "H -1.453 3.005 -2.377", "H -1.924 3.624 0.830", "H -3.635 2.810 -0.101", "H -1.487 -2.043 -1.049", "H 4.011 -1.641 0.764", "H 3.656 -1.108 2.443", "H 3.061 -2.691 1.881", "H -2.447 -3.033 -0.163", "H 0.166 -1.068 -1.460", "H -2.031 0.142 1.492", "H -0.753 -0.755 1.634", "H -2.095 -1.538 0.464", "H -0.478 -1.638 -2.762"], "saddle 2": ["F 1.599 1.563 -2.774", "Si 0.357 0.655 -2.240", "F -0.302 0.443 -3.757", "F 0.922 -0.887 -2.160", "Si -1.848 1.362 -1.485", "P -3.053 -0.569 -1.533", "O 0.485 1.016 -0.585", "O 1.999 0.752 0.035", "C 2.026 0.861 1.339", "C 3.401 0.586 1.901", "O 1.062 1.136 2.051", "O -1.479 -1.986 0.975", "O 0.900 -2.421 0.180", "O -1.437 0.146 2.292", "H -2.046 1.934 -0.133", "H -2.328 2.359 -2.482", "H -2.999 -0.792 -2.931", "H -4.352 0.001 -1.504", "H 1.037 -1.870 -0.615", "H 3.618 1.329 2.681", "H 4.178 0.602 1.127", "H 3.374 -0.411 2.369", "H -1.471 -1.090 1.535", "H -2.023 -1.792 0.170", "H -0.508 -2.164 0.654", "H 1.547 -2.099 0.828", "H -0.560 0.572 2.122", "H -2.098 0.763 1.940"], "the products' complex": ["F -2.638 2.343 -0.527", "Si -1.527 1.175 -0.257", "F -2.465 0.138 -1.262", "F -0.694 2.224 0.769", "Si 1.045 2.048 -1.686", "P 0.424 4.088 -2.415", "O -0.219 1.029 -1.297", "O 1.360 -1.910 1.159", "C 1.299 -1.359 2.262", "C 2.284 -1.638 3.356", "O 0.371 -0.489 2.590", "O 0.430 -1.581 -1.198", "O -1.625 0.062 0.993", "O -1.896 -2.534 -1.479", "H 1.953 2.213 -0.527", "H 1.766 1.364 -2.784", "H -0.416 4.374 -1.306", "H -0.619 3.602 -3.249", "H -0.333 -0.331 1.884", "H 1.755 -2.111 4.199", "H 2.707 -0.691 3.724", "H 3.081 -2.300 2.999", "H -0.478 -2.069 -1.329", "H 0.727 -1.684 -0.224", "H 0.239 -0.610 -1.341", "H -2.119 -0.747 0.789", "H -2.339 -1.659 -1.506", "H -2.073 -2.947 -2.339"]}, "run_times": ["search by a learned potential (OrbMol-v2) plus a model of solvation (28 atoms): 832 s on 32 vCPUs (AMD EPYC).", "convergence of saddles, with the descents to their ends, by B3LYP-D4 in C-PCM water, in PySCF, 6 runs (28 atoms): 447 to 1,166 s each on 16 vCPUs (AMD EPYC, Intel Xeon).", "relaxation of the lowest candidates by B3LYP-D4 in C-PCM water, in PySCF, 4 runs (28 atoms): 77 to 804 s each on 16 vCPUs (AMD EPYC, Intel Xeon).", "vibrations by B3LYP-D4 in C-PCM water, in PySCF, 6 runs (28 atoms): 552 to 936 s each on 32 vCPUs (AMD EPYC, Intel Xeon).", "def2-TZVPD single points in PySCF, in four functionals in SMD water, and in ωB97M-V also in C-PCM and a vacuum, 9 runs (28 atoms): 658 to 1,258 s each on 8 vCPUs (AMD EPYC, Intel Xeon).", "search by a learned potential (OrbMol-v2) plus a model of solvation, 3 runs (8 to 10 atoms): 22 to 279 s each on 4 vCPUs (AMD EPYC).", "relaxation of the lowest candidates by B3LYP-D4 in C-PCM water, in PySCF, 5 runs (8 to 18 atoms): 30 to 309 s each on 4 vCPUs (AMD EPYC, Intel Xeon).", "vibrations by B3LYP-D4 in C-PCM water, in PySCF, 4 runs (8 to 11 atoms): 50 to 348 s each on 4 vCPUs (AMD EPYC, Intel Xeon).", "search by a learned potential (OrbMol-v2) plus a model of solvation, 2 runs (11 to 18 atoms): 103 to 634 s each on 16 vCPUs (AMD EPYC, Intel Xeon).", "vibrations by B3LYP-D4 in C-PCM water, in PySCF (18 atoms): 214 s on 16 vCPUs (AMD EPYC).", "def2-TZVPD single points in PySCF, in four functionals in SMD water, and in ωB97M-V also in C-PCM and a vacuum, 5 runs (8 to 18 atoms): 44 to 325 s each on 4 vCPUs (AMD EPYC)."]}